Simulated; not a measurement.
{"subject": "Segregation of N as an interstitial to the (131) twin boundary of TiSi2 (C54)", "series": ["Guests as interstitials at the (131) twin boundary of TiSi2 (C54), in which the guest changes", "N as an interstitial at the grain boundaries of TiSi2 (C54), in which the boundary changes"], "method": "Plane-wave PAW r²SCAN, at a cutoff of 510 eV, with no spin–orbit coupling, zero-point energy or entropy. The periodic cell has 144 sites and one guest for every 0.73 nm² of the boundary, 8.3 Å from its images. Its size is fixed, and its second boundary, whose atoms are held, is 13.7 Å away. The learned potential PET-MAD proposed forms at the boundary from 66 starts. r²SCAN relaxed 6 of those forms, mostly the likeliest to be lowest. The perfect crystal, in a cell of 96 sites, was searched likewise. Throughout, the perfect crystal included, the guest is an added atom. It may prefer another sort of site, which isn't compared here. A guest beside a vacancy wasn't tried, and a large one may lie lower there. Relaxations ran to 0.015 eV/Å, looser than the program's default, on 5 k-points with a Gaussian smearing of 0.25 eV. Each energy is a single point on 27 k-points, at a smearing of 0.15 eV, with a search for lower electronic states, extrapolated to no smearing. In those the program solves a few k-points and interpolates to the rest, which isn't its default, and the search's trials take a coarser mesh. The other cells' meshes are about as dense. The other methods are such single points on r²SCAN's lowest structures, scaled to their own volume of TiSi2: PBEsol (480 eV, lengths × 0.996) and RPBE (480 eV, lengths × 1.0114). Neighbours are an element's atoms up to 1.25 times as far as its nearest. A segregation energy is a form's energy less that of the guest's lowest form in the perfect crystal, so a negative one means that the boundary binds it. Whether the guest would dissolve or precipitate isn't tested.", "known_errors": "In our tests on 6 cases in conducting compounds, twice the area moved the lowest segregation energy by 0.03 eV on average (3% of the mean size, and at most 0.05 eV), and the change in the work of separation by 0.02 eV on average (2% of the mean size, and at most 0.03 eV). Harder searches on other potentials found a form over 0.05 eV lower, in the bulk or at the boundary, in 1 of 20 random cases, and on the faces in 1 of 20. The wider cells were of NiAl, RuAl and TiN, the searches were in those, ZrN and TaN, and neither had a silicide or an antisite. An added guest in a conducting compound has many forms. ", "lab_check": "Too few measurements could be compared to pass or fail our segregation energies in conducting compounds. Against the only one, a loosely measured free energy in NiAl, r²SCAN bound the guest too strongly, by 438% of the measured size.", "clean_boundary": {"method": "r²SCAN", "crystal": "C54", "disorientation_deg": 66.71, "energy_J_m2": 0.543, "excess_volume_A": -0.03, "work_of_separation_J_m2": 3.09, "roomiest_hole_radius_A": 1.89, "roomiest_hole_radius_in_the_bulk_A": 1.74, "repeat_in_coincidence_cells": 1, "found_by": "A search of 1,175 trials on interatomic potentials, ranked by the learned PET-MAD, varied the grains' slide, the boundary's number of atoms and its repeat, at the crystal's composition. r²SCAN relaxed the lowest candidates, and this is the lowest of those that ended soundly, or the simplest that ties with it."}, "in_the_perfect_crystal": [{"form": "interstitial", "r²SCAN": {"nearest_site_of_the_clean_cell_A": 1.45, "guest_to_neighbours_A": {"Si": [1.74, 1.74], "Ti": [1.88, 2.3, 2.3]}, "guest_Voronoi_volume_A3": 9.1, "largest_move_of_the_host_A": 0.33, "guest_Bader_charge_e": -2.22}}, {"form": "interstitial", "r²SCAN": {"nearest_site_of_the_clean_cell_A": 1.62, "guest_to_neighbours_A": {"Si": [1.81, 1.84, 1.91], "Ti": [1.89, 2.32]}, "guest_Voronoi_volume_A3": 8.6, "largest_move_of_the_host_A": 0.32, "guest_Bader_charge_e": -2.31, "above_the_lowest_eV": 0.63}}], "at_the_boundary": [{"form": "interstitial, 0.3 Å from the plane", "such_places_per_nm2": 2.74, "r²SCAN": {"nearest_site_of_the_clean_cell_A": 1.7, "guest_to_neighbours_A": {"Si": [1.81, 1.84, 1.92], "Ti": [2.04, 2.08]}, "guest_Voronoi_volume_A3": 8.6, "largest_move_of_the_host_A": 0.16, "guest_Bader_charge_e": -2.32, "segregation_energy_eV": -1.0}}, {"form": "interstitial, 0.5 Å from the plane", "such_places_per_nm2": 2.74, "r²SCAN": {"nearest_site_of_the_clean_cell_A": 1.74, "guest_to_neighbours_A": {"Si": [1.83, 1.9, 2.02], "Ti": [2.01, 2.04, 2.43]}, "guest_Voronoi_volume_A3": 8.6, "largest_move_of_the_host_A": 0.21, "guest_Bader_charge_e": -2.29, "segregation_energy_eV": -0.71}}, {"form": "interstitial, 0.5 Å from the plane", "such_places_per_nm2": 2.74, "r²SCAN": {"nearest_site_of_the_clean_cell_A": 1.0, "guest_to_neighbours_A": {"Si": [1.7], "Ti": [1.94, 1.96, 2.1]}, "guest_Voronoi_volume_A3": 10.2, "largest_move_of_the_host_A": 0.85, "guest_Bader_charge_e": -1.9, "segregation_energy_eV": 0.01}}, {"form": "interstitial, 1.8 Å from the plane", "such_places_per_nm2": 2.74, "r²SCAN": {"nearest_site_of_the_clean_cell_A": 1.39, "guest_to_neighbours_A": {"Si": [1.73, 1.75], "Ti": [1.99, 2.01]}, "guest_Voronoi_volume_A3": 9.7, "largest_move_of_the_host_A": 0.59, "guest_Bader_charge_e": -2.18, "segregation_energy_eV": 0.02}}, {"form": "interstitial, 3.0 Å from the plane", "such_places_per_nm2": 2.74, "r²SCAN": {"nearest_site_of_the_clean_cell_A": 1.42, "guest_to_neighbours_A": {"Si": [1.73, 1.76], "Ti": [1.91, 2.23, 2.33]}, "guest_Voronoi_volume_A3": 9.2, "largest_move_of_the_host_A": 0.35, "guest_Bader_charge_e": -2.23, "segregation_energy_eV": 0.11}}, {"form": "interstitial, 0.3 Å from the plane", "such_places_per_nm2": 2.74, "r²SCAN": {"nearest_site_of_the_clean_cell_A": 1.52, "guest_to_neighbours_A": {"Si": [1.77, 1.77, 1.79], "Ti": [2.08]}, "guest_Voronoi_volume_A3": 9.2, "largest_move_of_the_host_A": 0.3, "guest_Bader_charge_e": -2.4, "segregation_energy_eV": 0.12}}], "lowest_form": {"segregation_energy_eV": {"r²SCAN": -1.0, "PBEsol": -1.08, "RPBE": -0.96}, "agreement": "The methods agree on the sign. In r²SCAN, PBEsol and RPBE the boundary binds the guest. They span 0.12 eV, or 11% of the largest."}, "cohesion": {"method": "The cell is parted at the weakest cut that was found for the clean boundary (others may be as weak) by 13 Å of vacuum, with a dipole correction, and relaxed. The change in the work of separation is the guest's energy on the faces less that in its lowest form at the boundary (Rice and Wang's measure), so a positive one strengthens it and a negative one embrittles it. This is ideal brittle parting, with no plasticity, and it matters only as far as the guest gathers there. r²SCAN relaxed 3 of the potential's forms on the faces.", "lab_check": "Too few measurements could be compared to pass or fail our changes to cohesion in conducting compounds. r²SCAN had the right sign for 0 of 2 guests that mechanical tests find to strengthen NiAl's boundaries, or for 2 of 2 with the guest left where the cut finds it. No other compound was checked.", "with_the_guest_in_its_lowest_form_on_or_just_under_either_face": {"form": "added, 0.8 Å beyond the outermost plane of a face that ends in Si and Ti", "r²SCAN": {"guest_to_neighbours_A": {"Si": [1.71], "Ti": [1.96, 1.97]}, "largest_move_of_the_host_A": 0.18, "guest_Bader_charge_e": -1.84, "change_in_work_function_eV": 0.24, "segregation_energy_eV": -2.17}, "change_in_work_of_separation_eV_per_guest": {"r²SCAN": -1.17, "PBEsol": -1.04, "RPBE": -1.22}, "at_this_coverage": {"r²SCAN": {"J_m2": -0.26, "percent_of_the_clean_work": -8.3}}, "agreement": "The methods agree on the sign. In r²SCAN, PBEsol and RPBE it lowers the work of separation of the boundary. They span 0.18 eV, or 15% of the largest."}, "with_the_guest_left_where_that_cut_finds_it": {"form": "added, 0.6 Å beyond the outermost plane of a face that ends in Si and Ti", "r²SCAN": {"guest_to_neighbours_A": {"Si": [1.76, 1.76], "Ti": [1.94]}, "largest_move_of_the_host_A": 0.33, "guest_Bader_charge_e": -2.1, "change_in_work_function_eV": -0.07, "segregation_energy_eV": -1.83}, "change_in_work_of_separation_eV_per_guest": {"r²SCAN": -0.84, "PBEsol": -0.72, "RPBE": -0.9}, "at_this_coverage": {"r²SCAN": {"J_m2": -0.18, "percent_of_the_clean_work": -6.0}}, "agreement": "The methods agree on the sign. In r²SCAN, PBEsol and RPBE it lowers the work of this parting, which isn't the easiest. They span 0.18 eV, or 20% of the largest."}}, "structure": {"about": "The lowest form at the boundary, relaxed in r²SCAN, in Å, from the guest outwards. The boundary is normal to z.", "cell": [[6.264, 7.484, 0.0], [-3.506, 7.484, 0.0], [0.0, 0.0, 27.433]], "atoms": "N 0.00 0.00 0.00; Si -1.13 0.34 -1.37; Si 1.11 1.27 0.73; Si -0.08 -1.56 1.12; Ti -1.37 0.79 1.29; Ti 1.30 -0.27 -1.60; Si 2.39 -1.41 0.77; Si -0.01 -2.60 -1.24; Si 0.09 2.37 -1.69; Si -2.62 -1.42 0.75; Ti 1.21 -0.34 2.98; Ti -2.36 2.59 -1.08; Si 0.00 2.13 3.02; Ti 0.05 3.67 0.70; Ti 2.51 2.60 -1.05; Ti -1.18 -1.41 -3.30; Si -1.23 -0.72 3.56; Ti 3.57 0.79 1.29; Si 2.42 -2.69 -1.43; Ti -3.56 -0.24 -1.57; Si 3.76 0.22 -1.22; Si 0.07 0.73 -3.89; Si -2.48 -2.72 -1.50; Ti -1.34 -3.74 0.67; Si 2.51 1.09 -3.39; Si -2.42 1.09 -3.46; Si 2.52 3.29 1.43; Si 1.27 -1.81 -3.96; Si 1.10 -4.21 1.41; Si 2.45 1.83 3.52; Si -2.44 1.84 3.53; Si 2.37 -2.80 2.97; Ti -3.70 -0.31 2.94; Si -2.51 -2.77 2.97; Ti -0.07 -3.21 3.54; Si 1.37 3.62 -3.35; Si -0.02 -3.90 -3.36; Si 3.65 -0.73 3.60; Ti -1.08 3.21 -3.94; Si 0.01 0.66 5.25; Si 1.39 4.99 -1.13; Si -1.29 -5.21 -1.62; Si -3.62 -1.78 -3.93; Ti 1.30 4.27 3.54; Si 1.18 -1.87 5.31; Si -2.35 -0.41 -5.61; Si 1.24 5.86 1.26; Ti 1.35 2.08 -5.62; Si 2.53 -0.40 -5.59; Si -0.31 -6.19 0.67; Ti 0.10 -0.80 -6.19; Ti -1.16 3.14 5.29; Si -1.39 -5.32 3.02; Ti -2.47 -4.28 -3.93; Ti -2.42 0.28 5.83; Ti 2.46 0.27 5.82; Si -1.26 -2.20 5.80; Si -1.19 -2.92 -5.66; Si -1.08 1.68 -6.25; Si 1.29 2.75 5.86; Si -3.71 -1.86 5.30; Ti 0.20 6.07 -3.28; Si 1.25 -3.27 -6.16; Si 0.19 4.57 -5.66; Ti -2.54 -4.34 5.28; Si 3.80 1.68 -6.24; Si -0.10 -4.73 5.86; Ti 0.00 -0.85 7.56; Ti -0.03 -5.41 -5.64; Si -1.16 1.62 7.59; Si 0.12 5.28 5.81; Si 2.63 4.22 -6.16; Si -1.33 -6.76 -3.91; Si 1.37 0.55 -7.95; Si 1.28 1.27 8.09; Si 1.18 -3.33 7.51; Si 0.19 3.08 -7.88; Ti -2.37 -1.92 -7.92; Si -1.07 0.21 -8.44; Ti 2.52 -1.92 -7.92; Si -2.44 -1.25 8.15; Si 3.72 1.62 7.58; Si 2.45 -1.25 8.15; Si -3.52 0.54 -7.95; Si -1.36 -6.81 5.26; Si 0.08 -2.32 -8.49; Si -3.60 1.27 8.09; Ti 0.12 3.76 8.12; Si 2.56 4.16 7.50; Ti -1.26 -3.72 8.12; Si -1.19 -4.41 -7.89; Ti -2.25 2.69 -8.46; Ti 1.47 6.69 -6.20; Ti 2.63 2.69 -8.46; Si 3.81 0.21 -8.44; Si -1.17 0.15 9.82; Si 1.46 5.17 -8.49; Si 0.02 -2.37 9.85; Ti 1.38 6.63 7.56; Si 1.35 -0.94 -10.15; Ti 0.19 1.55 -10.21; Ti -2.33 2.63 9.81; Ti 2.55 2.63 9.81; Si 3.71 0.15 9.81; Ti 1.27 -0.23 10.43; Si 0.11 2.24 10.40; Si -3.54 -0.94 -10.15; Ti -1.09 -1.34 -10.82; Si -2.41 -2.73 10.34; Si 2.47 -2.73 10.34; Si -0.96 4.00 -10.22; Ti -3.61 -0.23 10.43; Si -2.34 -3.48 -10.22; Si -2.26 1.12 -10.78; Si 2.62 1.12 -10.78; Si 1.40 5.12 9.84; Si 0.11 -3.81 -10.71; Si 1.49 3.67 -10.71; Si -1.27 -5.24 10.40; Ti -1.19 -5.93 -10.22; Ti -1.23 -1.40 12.19; Ti 0.29 6.15 -10.82; Si -2.33 1.06 12.24; Si 0.25 -0.05 -12.52; Si 2.56 1.06 12.24; Si 0.08 0.86 12.57; Si -1.01 2.57 -12.32; Si 1.21 -1.88 12.45; Si 1.37 3.55 12.11; Si -0.01 -3.94 12.11; Ti 1.41 -2.44 -12.48; Ti 3.66 -1.40 12.19; Ti -1.05 3.23 12.65; Si -3.68 -1.88 12.45; Ti -3.48 -2.44 -12.48; Si -2.24 -0.25 -12.99; Si 2.64 -0.25 -12.99; Ti 1.45 2.14 -13.03; Si -4.64 -0.05 -12.52; Si -1.00 -2.96 -13.04; Si -2.39 -4.92 -12.32; Ti -2.43 -4.25 12.65; Si 0.38 4.53 -13.04; Ti 0.07 -5.35 -13.03; Si -1.30 -6.62 12.57"}, "run_times": ["relaxations with the learned potential PET-MAD, which propose the guest's sites, 3 runs (96 to 144 atoms): 178 to 445 s each on 16 vCPUs (AMD EPYC).", "r²SCAN relaxation, 27 runs (96 to 145 atoms): 71 to 693 s each on 8 vCPUs (AMD EPYC, Intel Xeon).", "r²SCAN single point, with a search for lower electronic states, in the DFT code, 3 runs (96 to 97 atoms): 318 to 489 s each on 8 vCPUs (AMD EPYC).", "PBEsol stresses of the perfect crystal, for its lattice, in the DFT code (6 atoms): 76 s on 16 vCPUs (AMD EPYC).", "PBEsol single point, with a search for lower electronic states, in the DFT code, 2 runs (96 to 97 atoms): 182 to 287 s each on 8 vCPUs (AMD EPYC).", "RPBE stresses of the perfect crystal, for its lattice, in the DFT code (6 atoms): 59 s on 16 vCPUs (AMD EPYC).", "RPBE single point, with a search for lower electronic states, in the DFT code, 2 runs (96 to 97 atoms): 148 to 249 s each on 8 vCPUs (AMD EPYC).", "r²SCAN single point, with a search for lower electronic states, in the DFT code, 7 runs (144 to 145 atoms): 376 to 677 s each on 16 vCPUs (AMD EPYC).", "PBEsol single point, with a search for lower electronic states, in the DFT code, 5 runs (144 to 145 atoms): 18 to 31 s each on one H200.", "RPBE single point, with a search for lower electronic states, in the DFT code, 5 runs (144 to 145 atoms): 19 to 34 s each on one H200.", "r²SCAN single point, with a search for lower electronic states, in the DFT code, 3 runs (144 to 145 atoms): 54 to 64 s each on one H200."]}